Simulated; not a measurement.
{"formula": "Co2PdPt8", "space_group": "C2/m", "property": "orbital make-up of the electronic states", "method": {"name": "r²SCAN, with Löwdin's projections of the states", "program": "our DFT code", "known_error": "In our tests on 61 crystals, our DFT code and VASP agreed within 0.05 eV on a centre and 1 point on a share nine times in ten, but another choice of orbitals often changes a share by 10 to 60% of itself, and typically moves a centre by 0.1 eV, or by 0.3 for an early metal's d and 0.7 for a metal's p."}, "notes": ["Our DFT code projects the states on free atoms' orbitals, made orthogonal by Löwdin's method, and our own script averages over energy, so counts and shares are approximate.", "A shell's centre is the mean energy of the middle 80% of its filled states, over all its element's atoms, and its marks are the means around their 10% and 90% points. Its count includes its share of the bonds, so a formally empty shell has one too.", "Energies are from the Fermi level, and states are counted down to −12 eV. A shell may have gaps between its marks, so its centre is a mean and needn't be a level. Weight in a distant band can pull a mark far out, and the centre too.", "Densities of states are of both spins, and are converged to about 5%, except beside narrow peaks and in dips. Those at the Fermi level are averaged over about 0.1 eV, so beside a steep edge they take in its tail.", "The rest of the states lies in shells that aren't named, such as most elements' outer s, or in no orbital, as between the atoms. Most metals' empty p shells aren't projected on, so their neighbours' counts and shares take in part of that weight.", "These states are calculated without spin–orbit coupling, which would split Pt 5d.", "The remaining notes are on the crystal's structure and ground state.", "r²SCAN puts the magnetic metals Cr, Fe and Co too low in energy beside many of their compounds, so one that has been made can seem unstable, most of all where that element is among its competing phases.", "r²SCAN can give a metal moments that are too large, or that the real one lacks, and can choose the wrong order."], "structure": {"cell": {"a": 14.081, "b": 3.856, "c": 6.15, "beta": 105.06}, "sites": [["Co", "4i", 0.2716, 0, 0.3651], ["Pd", "2a", 0, 0, 0], ["Pt", "4i", 0.098, 0, 0.4583], ["Pt", "4i", 0.1828, 0, 0.9146], ["Pt", "4i", 0.357, 0, 0.8012], ["Pt", "4i", 0.4508, 0, 0.2755]], "relaxed_in": "r²SCAN", "starting_structure": "a calculated one from the Alexandria database"}, "values": {"filled_shells": {"Co 3d": {"electrons_per_atom": 7.6, "centre_eV": -2.8, "lower_mark_eV": -5.2, "upper_mark_eV": -0.6}, "Pd 4d": {"electrons_per_atom": 9.3, "centre_eV": -2.82, "lower_mark_eV": -5.5, "upper_mark_eV": -0.7}, "Pt 5d": {"electrons_per_atom": 9.0, "centre_eV": -3.43, "lower_mark_eV": -6.0, "upper_mark_eV": -0.8}}, "states_at_the_fermi_level_per_eV_per_atom": 0.94, "mean_states_per_eV_per_atom_in_ranges_from_the_fermi_level": {"−1.5 to 0 eV": 1.31, "−0.3 to 0 eV": 1.15, "0 to 0.3 eV": 0.8, "0 to 1.5 eV": 0.68}, "shares_at_the_fermi_level_percent": {"Pt 5d": 64, "Co 3d": 20, "Pd 4d": 8, "the rest": 8}, "states_at_the_fermi_level_per_eV_per_atom_of_its_element": {"Co 3d": 1.01, "Pd 4d": 0.87, "Pt 5d": 0.82}}, "ground_state": {"method": "r²SCAN", "program": "our DFT code", "energy_above_hull_meV_per_atom": 23, "magnetic_order": "ferromagnetic"}, "notes_on_the_results": {"notes": ["Within 1.5 eV of the Fermi level the density of states, per eV and atom and averaged over about 0.1 eV, is highest (1.48) at −0.85 eV. Within 1.5 eV of the Fermi level it is lowest (0.34) at the upper end of that range."]}, "run_times": {"this_property": ["Our DFT code, r²SCAN single point with density of states, with its SCF unconverged (11 atoms, 600 k-points, 3,564-point k-mesh for the density of states, spin-polarised): 5.3 min on 16 vCPUs (AMD EPYC).", "Our DFT code, r²SCAN single point with density of states (11 atoms, 600 k-points, 3,564-point k-mesh for the density of states, spin-polarised): 5.1 min on 32 vCPUs (AMD EPYC).", "Together these used 4.1 vCPU-hours."]}}